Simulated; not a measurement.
{"formula": "Zn2Sn2As3N", "space_group": "C2", "property": "doping limits", "method": {"name": "r²SCAN supercells of the charged native defects, at one k-point, corrected for their size, and set against HSE06's band edges", "program": "VASP 6.6.1, with our DFT code for the band edges and the permittivity, and pydefect 0.10.1 for the correction", "known_error": "Where two crystals' limits differed by 0.75 eV or more, the one with the lower value had reached the higher measured carrier density in 26 of 26 p-type pairs, mostly against three oxides, and 36 of 47 n-type ones, and in wide gaps the limits can be too hopeful by 0.7 eV or more."}, "notes": ["A limit is the Fermi level at which the first of these native defects costs nothing, and says nothing of whether a dopant dissolves or is shallow.", "The values leave out spin–orbit coupling."], "caution": "The crystal's structure or ground state is in some doubt; see the notes after the results.", "structure": {"cell": {"a": 12.356, "b": 5.621, "c": 5.576, "beta": 116.45}, "sites": [["Zn", "4c", 0.1066, 0, 0.8103], ["Sn", "4c", 0.1169, 0.4271, 0.3949], ["As", "2a", 0, 0.7284, 0], ["As", "4c", 0.2488, 0.7098, 0.7829], ["N", "2b", 0, 0.2142, 0.5]], "relaxed_in": "r²SCAN", "starting_structure": "a calculated one from the Open Quantum Materials Database"}, "values": {"host_band_gap_eV": 0.28, "p_type_limit_above_valence_band_eV": -0.09, "n_type_limit_below_conduction_band_eV": -0.49, "growth_for_these_limits": "the one that needs the least gas"}, "ground_state": {"method": "r²SCAN", "program": "our DFT code", "energy_above_hull_meV_per_atom": 92, "magnetic_order": "none"}, "notes_on_the_results": {"notes": ["The limits are from vacancies of Zn, Sn, As and N; interstitial Zn, Sn, As and N; the antisites N on Zn, N on Sn, As on Zn, As on Sn, Zn on N, Zn on As, Sn on N, Sn on Zn, Zn on Sn and Sn on As. Net charges are in brackets, with any spin. With its electrons paired, each is taken at its usual charges, or, if it has none, at growing charges of both signs, up to one that is too great for it, and beyond 4 only as far as its ions' full charges lead. Unpaired electrons are tried where one of those states has a level for them. A listed state needn't be the defect's stable one anywhere in the gap, and at a high charge may include carriers that the host traps beside it. The supercell has 48 atoms, and its images lie 10.5 Å apart. There, at one mean-value k-point, away from Γ, VASP relaxed 165 defect structures with PBEsol, and then, with r²SCAN, each defect's best at each charge that it held. A relaxation stops, often at its first step in the second functional, once it is predicted to gain under 4 meV more in the first or 8 meV in the second, and that gain is counted. One that runs out of steps may have up to 50 meV left. The size correction (after Kumagai and Oba) uses a static permittivity of 16 to 21 by axis, from our DFT code's perturbation theory with r²SCAN. That functional gives this crystal next to no gap, so the permittivity is a rough one, from a coarse k-mesh that avoids the points of high symmetry.", "Aligned by the mean electrostatic potential, HSE06's valence-band top lies 0.20 eV below r²SCAN's, and its conduction-band bottom 0.08 eV above r²SCAN's, whose gap is 0.00 eV with the supercell's settings. Since its bands meet or nearly do, r²SCAN's edges needn't be the same states as HSE06's, so whatever rests on them is rough. The chemical potentials are bounded by the crystal's competing phases, calculated in our DFT code with r²SCAN at 0 K, and by N₂ at 1000 K and 1 bar, with free energies from CODATA and the NIST-JANAF tables. Any lower form of its own formula is ignored. These energies put the crystal 92 meV per atom above its competing phases of other formulas, so it is taken as level with them, which narrows the chemical potentials' range or fixes them. No growth is in equilibrium with so unstable a crystal. Its own atoms' chemical potentials are on average 0.09 eV higher than those that are used, and one element's may be many times that, which could shift a limit either way.", "p-type limit: −0.09 eV, counted from the valence-band top into the gap, and so inside the band. Only with the Fermi level there would Sn on Zn (2+) cost nothing. By HSE06's edges that is too near the edge to tell whether p-type doping is hindered. This is with chemical potentials, counted from the elements at 0 K, of −0.03 eV for Zn, 0.00 eV for Sn, −0.51 eV for As and −0.16 eV for N, in equilibrium with elemental Sn, solid ZnSnAs₂ from the Materials Project, solid ZnSnN₂ from the Materials Project and solid Zn₃As₂ from the Materials Project. By these energies the crystal can't form from N₂ at 1000 K and 1 bar (−1.03 eV for N), so the growth that needs the least of that gas is taken, whether or not it is the best. For p-type doping it is usually the worst.", "In that growth, with the Fermi level at the valence-band top, the formation energies, in the order in which the donors would pin it, are 0.19 eV for Sn on Zn (2+), 0.11 eV for the N vacancy (+), 0.55 eV for Zn on N (3+), 0.49 eV for interstitial Zn (2+), 0.66 eV for Zn on As (2+, spin 1/2), 1.08 eV for Zn on As (3+), 0.40 eV for Zn on As (+), 1.65 eV for Sn on N (3+, spin 1), 2.95 eV for interstitial Sn (4+), 0.80 eV for Zn on N (+), 2.50 eV for interstitial N (3+), 2.54 eV for interstitial Sn (3+, spin 1/2), 2.59 eV for interstitial As (3+), 2.60 eV for As on Zn (3+), 0.96 eV for the As vacancy (+), 2.03 eV for interstitial N (2+, spin 1/2), 2.26 eV for As on Zn (2+, spin 1/2), 1.16 eV for As on Sn (+), 2.34 eV for interstitial Sn (2+), 1.29 eV for Sn on N (+), 2.79 eV for interstitial As (2+, spin 1/2), 2.05 eV for As on Zn (+), 2.27 eV for interstitial N (+), 2.38 eV for interstitial As (+), 3.40 eV for N on Zn (+) and 3.72 eV for N on Sn (+). Where a defect costs more at a greater charge, by these energies it never takes that charge with the Fermi level in the gap. Sn on Zn (2+) has 1 N at 2.16 Å and 3 As at 2.60 to 2.64 Å, where Zn had 1 N at 2.04 Å and 3 As at 2.45 to 2.53 Å.", "n-type limit: −0.49 eV, counted from the conduction-band bottom into the gap, and so inside the band. Only with the Fermi level there would Zn on Sn (2−) cost nothing. This is in the same growth.", "In that growth, with the Fermi level at the conduction-band bottom, the formation energies, in the order in which the acceptors would pin it, are 0.99 eV for Zn on Sn (2−), 0.97 eV for the As vacancy (−), 1.03 eV for Sn on As (−), 2.69 eV for the Zn vacancy (2−), 1.40 eV for the N vacancy (−), 5.64 eV for the Sn vacancy (4−), 1.42 eV for Zn on As (−), 4.41 eV for Zn on As (3−), 4.43 eV for the Sn vacancy (3−, spin 1/2), 1.52 eV for Sn on N (−), 3.12 eV for Zn on As (2−, spin 1/2), 3.18 eV for the Sn vacancy (2−), 5.01 eV for interstitial N (3−), 6.17 eV for N on Sn (3−), 4.19 eV for interstitial N (2−, spin 1/2), 2.28 eV for Zn on N (−), 5.09 eV for N on Sn (2−, spin 1/2), 2.96 eV for the Sn vacancy (−, spin 1/2), 3.28 eV for interstitial N (−), 3.50 eV for interstitial As (−), 3.84 eV for N on Zn (−) and 4.07 eV for N on Sn (−). Where a defect costs more at a greater charge, by these energies it never takes that charge with the Fermi level in the gap. Zn on Sn (2−) has 1 N at 2.01 Å and 3 As at 2.45 to 2.58 Å, where Sn had 1 N at 2.15 Å and 3 As at 2.59 to 2.64 Å.", "The N vacancy (3+), the N vacancy (2+), the As vacancy (3+), the As vacancy (2+), N on Zn (3+), N on Zn (2+), N on Sn (3+), N on Sn (2+), Zn on N (5+), Zn on N (4+), Zn on As (5+), Zn on As (4+), Sn on N (5+), Sn on N (7+), Sn on N (2+), Sn on N (4+) and Sn on N (6+) are left out, since each doesn't hold that charge here, and takes electrons from the valence band or from distant atoms. The N vacancy (3−), the N vacancy (2−), the As vacancy (3−), the As vacancy (2−), interstitial As (3−), interstitial As (2−), N on Zn (3−), N on Zn (2−), N on Sn (5−), N on Sn (4−), Zn on N (3−), Zn on N (2−), Sn on N (3−) and Sn on N (2−) are left out, since each doesn't hold that charge here, and gives electrons to the conduction band or to distant atoms. Whether a defect holds a charge was tested only in PBEsol or r²SCAN, so a state that is left out might be held with the Fermi level between r²SCAN's band edge and HSE06's. Both limits lie beyond r²SCAN's own band edges, so such a state could pin the Fermi level sooner. A hole or an electron in a wide orbital that is made of a band's own states is taken to move with that band's edge from r²SCAN to HSE06. The formation energies above include that change, which is 0.41 eV for the As vacancy (+), 0.41 eV for interstitial N (3+), 0.41 eV for interstitial Sn (4+), 0.20 eV for interstitial Sn (3+, spin 1/2), 0.41 eV for N on Sn (+), 0.41 eV for As on Zn (3+), 0.20 eV for As on Zn (2+, spin 1/2), 0.41 eV for Zn on As (3+), 0.20 eV for Zn on As (2+, spin 1/2), 0.41 eV for Sn on N (+), 0.82 eV for Sn on N (3+, spin 1), 0.16 eV for the Sn vacancy (4−), 0.20 eV for the Sn vacancy (−, spin 1/2), 0.16 eV for N on Sn (3−), 0.08 eV for N on Sn (2−, spin 1/2), 0.16 eV for Zn on N (−), 0.31 eV for Zn on As (3−) and 0.23 eV for Zn on As (2−, spin 1/2).", "The remaining notes are on the crystal's structure and ground state.", "The ground state's bands, in r²SCAN, touch or overlap only slightly, and that functional can close a real gap."]}, "run_times": {"this_property": ["Our DFT code, r²SCAN single point (8 atoms, 48 k-points): 9 s on 4 vCPUs (Intel Xeon Platinum 8488C).", "Our DFT code, HSE06 single point with band energies, 3 runs (8 atoms, 5×5×5 k-mesh): from 2.7 min (bands at 2 k-points) to 3.3 min (bands at 5 k-points) on 16 vCPUs (AMD EPYC), summing to 9.0 min.", "Our DFT code, r²SCAN single point with band energies (8 atoms, 135 k-points, bands at 4 k-points): 19 s on 4 vCPUs (Intel Xeon Platinum 8488C).", "Our DFT code, r²SCAN DFPT permittivity and Born charges with their ground state (8 atoms, 48 k-points): 7.2 min on 4 vCPUs (AMD EPYC).", "Our DFT code, r²SCAN DFPT Γ-point phonons with their ground state (8 atoms, 48 k-points): 38 min on 4 vCPUs (Intel Xeon 6975P-C).", "pydefect, finite-size charge corrections, 216 runs: 1 to 4 s each on 4 vCPUs, summing to 9.5 min.", "Its runs, timed or not, include those on the perfect crystal, and any on an element, but not those behind its hull of competing phases."]}}